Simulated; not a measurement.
{"material": "amorphous SiO₂/largely crystalline HfO₂ with an oxide layer of 75% B and 25% Ba", "family": "dipole layers between amorphous silica and largely crystalline hafnia", "design": {"dopant": "B", "codopant": "Ba", "share": 25}, "added_cations_1e14_per_cm2": {"B": 5.44, "Ba": 1.81}, "method": "Learned potentials made this structure. NEP89 quenched the two films, and PET-MAD relaxed them, and then, with every mass set to 25 u, melted the middle of the stack at 5000 K, held it at 3200 K for 4.5 ps, cooled it to 1400 K in 9 ps and then to 100 K, and relaxed it. r²SCAN at 500 eV (PAW, Γ point, dipole correction) then relaxed it for up to 12 steps, towards 0.12 eV/Å. Atoms tagged 0 stayed where the potentials put them, and those tagged 2 moved as one body. The undoped stacks' and crystalline oxides' values were calculated beforehand in the DFT code, with the same PAW files. A threshold shift is the vacuum step of a blank, which is the same stack with a layer of HfO₂, less this stack's.", "check_against_measurements": "This method missed its check: for six elements, differences between mean shifts were 0.32 V off, where 0.25 was allowed and predicting no change gives 0.44. That supports a large change's direction, and not its size. The other quantities are unchecked. No measured shift was compared for B. No measured shift was compared for Ba.", "limits": "There is no silicon channel, gate metal or fixed charge, and the layer was put at the interface by hand. The potentials have no explicit long-range electrostatics. PET-MAD's energies favour large dipoles more than r²SCAN's do, so it probably exaggerates differences between layers. The slab's free faces can set its gap. The melt's height is fixed by an assumed volume for each oxide, which the added thickness mostly repeats.", "note": "This is one small glass. Its step scatters from glass to glass by 0.6 to 1.2 V, depending on the layer, so only the mean of many is a prediction. A state's shares are as the DFT code divides it among the atoms, and another division would give other shares.", "zero_of_the_shifts": "The blank only adds HfO₂ to HfO₂, which should shift nothing, yet its vacuum step lies 0.26 ± 0.05 V from that of the stack with no layer, for an unknown cause. So the zero of these shifts is unsure by about that much, and those from the blank were mostly more negative than the measured ones.", "threshold_shift_of_all_cells_V": {"mean": -0.662, "standard_error": 0.083, "cells": 128, "mean_from_the_stack_with_no_layer": -0.397}, "r2SCAN": {"vacuum_step_hafnia_less_silica_eV": -1.063, "slab_gap_eV": 4.19, "highest_filled_state_shares": {"O": 0.95, "Si": 0.0, "Hf": 0.04, "B": 0.01, "Ba": 0.0}, "lowest_empty_state_shares": {"O": 0.43, "Si": 0.0, "Hf": 0.57, "B": 0.0, "Ba": 0.0}, "threshold_shift_V": -0.545, "largest_force_left_eV_per_angstrom": 0.083, "dopants": {"B": {"effective_coordination_number": 3.04, "oxygen_bond_angstrom": 1.385, "share_of_its_oxygens_on_Si": 0.33, "share_of_its_oxygens_on_Hf": 0.56}, "Ba": {"effective_coordination_number": 4.7, "oxygen_bond_angstrom": 2.643, "share_of_its_oxygens_on_Si": 0.22, "share_of_its_oxygens_on_Hf": 0.67}}, "Si_O_Si_bridges": 43, "oxygens_on_one_Si": 10, "O_O_bonds": 0}, "structure_from_the_learned_potentials": {"cell_angstrom": [10.5, 10.5, 29.0], "elements": "O O O Si O Si O Si O O O Si Si O Si O Si O O Si O O O Si Si O O O Si Si O Si O Si O Si O Si O Si O O Si O Si O O O O Si O O O O O O O O O O Si O Si O Si O O O O O Si O Hf Hf O Hf O O O O O O Hf O Hf Hf O Hf O Hf O O O O O Hf Hf Hf O O Hf O Hf O O O O Hf Hf O O O Hf O O O Hf O O Hf O O O Hf O O O O O O Hf O Hf O O O Hf O O Hf O O Hf O B Ba B O O O O B O B O O B O O Ba B O O", "tags": "1110100110100011111010010000001110010101011001001011010100111100100011102221121221221211112211121112121211212121221211222122212121112122121212211111111111111111111", "positions_angstrom": [[2.404, 5.784, 9.96], [2.704, 8.476, 15.678], [4.479, 0.29, 9.894], [3.048, 6.274, 8.581], [8.148, 4.537, 10.095], [3.704, 4.766, 6.116], [3.866, 1.414, 7.626], [4.117, 0.653, 11.416], [0.983, 8.474, 12.098], [5.513, 8.206, 5.501], [6.695, 3.342, 11.904], [8.765, 9.824, 6.434], [5.03, 0.634, 8.443], [2.208, 0.648, 5.677], [2.46, 8.666, 11.452], [6.708, 8.552, 12.736], [5.597, 7.032, 9.189], [8.923, 7.787, 11.456], [9.025, 1.832, 9.801], [8.962, 6.721, 6.625], [5.008, 5.781, 10.221], [8.94, 5.704, 7.904], [10.147, 10.12, 5.589], [3.577, 5.817, 11.068], [7.987, 1.631, 8.42], [7.657, 6.452, 5.654], [0.04, 3.918, 9.062], [5.44, 9.821, 7.551], [5.764, 9.775, 5.944], [8.961, 4.293, 8.701], [3.39, 9.855, 12.135], [7.286, 7.612, 11.625], [1.06, 1.257, 9.392], [3.611, 1.467, 6.026], [2.461, 5.691, 5.513], [7.693, 4.607, 11.657], [8.666, 0.412, 7.623], [8.987, 0.999, 16.1], [1.766, 6.825, 7.759], [0.992, 10.129, 9.27], [6.324, 6.992, 7.698], [7.944, 1.25, 12.907], [2.261, 3.167, 12.066], [6.371, 1.542, 8.493], [6.106, 6.777, 6.093], [9.501, 9.998, 12.773], [8.414, 3.063, 7.771], [5.112, 5.533, 5.69], [2.208, 9.265, 9.961], [1.471, 6.856, 6.15], [6.587, 7.866, 10.134], [10.189, 9.65, 10.129], [4.819, 0.511, 5.349], [3.221, 4.516, 11.953], [8.879, 8.308, 7.03], [5.512, 0.902, 12.161], [3.632, 4.993, 7.736], [3.628, 3.132, 5.703], [3.368, 7.316, 11.765], [0.832, 2.98, 11.291], [9.99, 8.985, 11.609], [7.014, 6.032, 11.962], [1.202, 9.896, 6.096], [1.726, 8.403, 5.616], [6.526, 2.005, 12.792], [1.096, 9.805, 7.7], [4.09, 7.516, 8.779], [7.354, 10.024, 5.617], [8.479, 0.02, 14.878], [3.181, 1.938, 11.562], [0.092, 2.477, 9.9], [10.402, 6.494, 5.883], [4.165, 9.362, 23.217], [9.421, 9.357, 23.229], [5.311, 0.609, 23.651], [5.826, 7.561, 18.442], [2.455, 1.894, 18.013], [0.385, 2.357, 21.832], [4.417, 8.778, 17.362], [5.637, 5.86, 21.832], [5.307, 4.111, 23.646], [4.633, 5.972, 18.162], [4.161, 5.858, 23.216], [8.167, 2.357, 21.646], [5.967, 0.606, 17.714], [1.502, 0.609, 22.114], [6.847, 4.175, 20.038], [3.153, 9.187, 19.599], [1.843, 7.607, 19.96], [8.224, 5.576, 19.453], [0.388, 9.358, 21.834], [8.162, 5.86, 21.645], [1.972, 0.49, 20.044], [7.948, 3.727, 17.892], [3.78, 3.956, 19.173], [1.497, 7.607, 22.11], [9.458, 4.11, 16.616], [3.627, 1.974, 19.624], [7.029, 6.015, 17.849], [2.871, 0.613, 23.59], [0.675, 0.552, 18.373], [0.064, 7.603, 23.644], [3.02, 5.946, 19.456], [5.307, 7.609, 23.648], [4.123, 3.954, 16.506], [10.082, 9.234, 18.607], [8.125, 0.609, 23.608], [5.62, 4.15, 17.836], [4.162, 2.358, 23.219], [7.098, 0.63, 19.993], [2.91, 5.855, 21.628], [9.641, 1.016, 19.591], [1.498, 4.107, 22.112], [2.916, 9.369, 21.629], [5.35, 0.551, 15.728], [5.642, 9.362, 21.837], [8.138, 2.391, 19.486], [9.485, 3.937, 20.038], [2.868, 4.11, 23.585], [9.419, 2.354, 23.229], [0.382, 5.856, 21.829], [4.467, 7.686, 19.931], [8.122, 7.609, 23.602], [6.753, 4.109, 22.128], [0.064, 4.106, 23.647], [6.934, 9.266, 18.015], [2.915, 2.356, 21.628], [8.048, 0.946, 17.476], [2.868, 7.611, 23.58], [7.412, 7.591, 19.912], [8.363, 9.581, 19.48], [9.935, 5.535, 18.321], [9.416, 5.855, 23.228], [1.346, 4.421, 19.881], [8.121, 4.108, 23.602], [8.171, 9.366, 21.646], [2.367, 3.84, 17.273], [0.068, 0.606, 23.649], [4.506, 0.173, 19.211], [6.757, 0.61, 22.132], [2.072, 5.766, 17.71], [5.641, 2.359, 21.838], [6.752, 7.61, 22.129], [10.477, 0.548, 16.519], [1.221, 3.963, 14.321], [0.441, 7.604, 16.747], [8.611, 0.225, 13.508], [6.193, 2.507, 16.515], [0.522, 4.875, 13.571], [8.894, 4.519, 12.738], [1.057, 3.937, 15.683], [5.755, 1.856, 15.43], [9.205, 5.353, 15.021], [9.646, 4.96, 13.781], [5.844, 2.406, 14.191], [5.587, 2.306, 18.828], [0.11, 4.221, 19.187], [9.042, 2.515, 15.561], [2.194, 9.492, 17.78], [4.898, 8.927, 14.256], [3.121, 8.917, 16.844], [2.021, 3.064, 13.68], [0.229, 3.262, 18.063]]}, "structure_after_r2SCAN": {"cell_angstrom": [10.5, 10.5, 29.0], "elements": "O O O Si O Si O Si O O O Si Si O Si O Si O O Si O O O Si Si O O O Si Si O Si O Si O Si O Si O Si O O Si O Si O O O O Si O O O O O O O O O O Si O Si O Si O O O O O Si O Hf Hf O Hf O O O O O O Hf O Hf Hf O Hf O Hf O O O O O Hf Hf Hf O O Hf O Hf O O O O Hf Hf O O O Hf O O O Hf O O Hf O O O Hf O O O O O O Hf O Hf O O O Hf O O Hf O O Hf O B Ba B O O O O B O B O O B O O Ba B O O", "tags": "1110100110100011111010010000001110010101011001001011010100111100100011102221121221221211112211121112121211212121221211222122212121112122121212211111111111111111111", "positions_angstrom": [[2.413, 5.785, 9.961], [2.929, 8.253, 15.62], [4.537, 0.232, 9.894], [3.048, 6.274, 8.581], [8.168, 4.527, 10.104], [3.704, 4.766, 6.116], [3.866, 1.414, 7.626], [4.165, 0.627, 11.403], [1.035, 8.409, 12.06], [5.513, 8.206, 5.501], [6.785, 3.307, 11.948], [8.765, 9.824, 6.434], [5.03, 0.634, 8.443], [2.208, 0.648, 5.677], [2.511, 8.65, 11.436], [6.839, 8.555, 12.707], [5.6, 7.022, 9.187], [8.982, 7.724, 11.391], [9.032, 1.826, 9.795], [8.962, 6.721, 6.625], [5.024, 5.759, 10.195], [8.94, 5.704, 7.904], [10.147, 10.12, 5.589], [3.602, 5.796, 11.053], [7.987, 1.631, 8.42], [7.657, 6.452, 5.654], [0.04, 3.918, 9.062], [5.44, 9.821, 7.551], [5.764, 9.775, 5.944], [8.961, 4.293, 8.701], [3.431, 9.841, 12.137], [7.349, 7.579, 11.598], [1.066, 1.256, 9.361], [3.611, 1.467, 6.026], [2.461, 5.691, 5.513], [7.754, 4.59, 11.678], [8.666, 0.412, 7.623], [9.299, 0.902, 16.065], [1.766, 6.825, 7.759], [1.023, 10.127, 9.268], [6.324, 6.992, 7.698], [7.997, 1.155, 12.896], [2.313, 3.12, 12.004], [6.371, 1.542, 8.493], [6.106, 6.777, 6.093], [9.586, 9.927, 12.75], [8.414, 3.063, 7.771], [5.112, 5.533, 5.69], [2.25, 9.281, 9.958], [1.471, 6.856, 6.15], [6.603, 7.84, 10.132], [10.228, 9.629, 10.116], [4.819, 0.511, 5.349], [3.255, 4.482, 11.919], [8.879, 8.308, 7.03], [5.546, 0.896, 12.162], [3.632, 4.993, 7.736], [3.628, 3.132, 5.703], [3.423, 7.302, 11.742], [0.864, 2.948, 11.267], [10.042, 8.922, 11.574], [7.051, 6.009, 11.962], [1.202, 9.896, 6.096], [1.726, 8.403, 5.616], [6.602, 1.952, 12.805], [1.096, 9.805, 7.7], [4.09, 7.516, 8.779], [7.354, 10.024, 5.617], [8.655, -0.019, 14.869], [3.224, 1.914, 11.437], [0.101, 2.469, 9.882], [10.402, 6.494, 5.883], [4.51, 9.188, 23.164], [9.766, 9.183, 23.176], [5.656, 0.435, 23.598], [6.139, 7.385, 18.374], [2.732, 1.69, 17.909], [0.73, 2.183, 21.779], [4.652, 8.47, 17.298], [5.982, 5.687, 21.779], [5.652, 3.938, 23.593], [4.979, 5.759, 18.172], [4.506, 5.684, 23.163], [8.512, 2.183, 21.593], [6.326, 0.497, 17.722], [1.847, 0.435, 22.061], [7.172, 3.999, 19.99], [3.486, 8.987, 19.552], [2.17, 7.429, 19.909], [8.534, 5.406, 19.414], [0.733, 9.185, 21.781], [8.508, 5.687, 21.592], [2.296, 0.298, 19.974], [8.29, 3.564, 17.9], [4.018, 3.753, 19.065], [1.842, 7.434, 22.057], [9.753, 4.009, 16.603], [3.89, 1.775, 19.535], [7.377, 5.863, 17.782], [3.216, 0.44, 23.536], [1.005, 0.297, 18.282], [0.409, 7.429, 23.591], [3.326, 5.756, 19.4], [5.652, 7.435, 23.594], [4.447, 3.758, 16.442], [10.343, 9.016, 18.477], [8.47, 0.435, 23.554], [5.94, 3.961, 17.813], [4.507, 2.184, 23.166], [7.44, 0.488, 19.912], [3.255, 5.681, 21.574], [10.023, 0.784, 19.556], [1.844, 3.933, 22.059], [3.261, 9.196, 21.576], [5.553, 0.472, 15.792], [5.987, 9.188, 21.784], [8.599, 2.212, 19.456], [9.839, 3.796, 20.026], [3.213, 3.936, 23.532], [9.764, 2.181, 23.176], [0.727, 5.682, 21.776], [4.817, 7.521, 19.89], [8.467, 7.436, 23.549], [7.098, 3.936, 22.075], [0.409, 3.932, 23.593], [7.221, 9.116, 17.964], [3.26, 2.183, 21.575], [8.41, 0.819, 17.468], [3.213, 7.437, 23.526], [7.724, 7.425, 19.861], [8.674, 9.396, 19.422], [10.26, 5.391, 18.3], [9.762, 5.681, 23.175], [1.674, 4.281, 19.844], [8.466, 3.934, 23.549], [8.516, 9.193, 21.593], [2.687, 3.657, 17.194], [0.414, 0.432, 23.596], [4.815, -0.023, 19.113], [7.102, 0.436, 22.078], [2.403, 5.587, 17.648], [5.986, 2.185, 21.785], [7.097, 7.436, 22.076], [10.789, 0.403, 16.433], [1.379, 3.854, 14.277], [0.693, 7.372, 16.635], [8.714, 0.162, 13.491], [6.585, 2.386, 16.487], [0.647, 4.728, 13.512], [8.974, 4.525, 12.737], [1.315, 3.893, 15.638], [5.979, 1.761, 15.464], [9.405, 5.272, 15.025], [9.785, 4.883, 13.766], [5.948, 2.315, 14.223], [5.817, 2.148, 18.791], [0.442, 4.087, 19.149], [9.384, 2.416, 15.535], [2.469, 9.258, 17.734], [5.031, 8.932, 14.232], [3.37, 8.656, 16.795], [2.142, 2.935, 13.619], [0.539, 3.132, 18.024]]}, "run_times": ["melt and quench of 2 cells with the learned potential PET-MAD, 64 runs (163 atoms): 2,264 to 5,945 s each on 4 vCPUs (AMD EPYC, Intel Xeon).", "r²SCAN relaxation, 128 runs (163 atoms): 100 to 1,123 s each on 16 vCPUs (AMD EPYC, Intel Xeon).", "HSE06 single point, 4 runs (163 atoms): 363 to 443 s each on 16 vCPUs (AMD EPYC)."]}